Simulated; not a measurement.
{"formula": "Gd4MgIr", "space_group": "F-43m", "property": "Mössbauer parameters", "of": {"nucleus": "193Ir"}, "method": {"name": "r²SCAN", "program": "dft", "known_error": "These runs use the DFT code's usual PAW data, as the ground state did."}, "notes": ["The hyperfine field rests on the calculated magnetic order, leaves out its orbital and dipolar parts, which can be as large, and isn't given as a value. It has hardly been tested at this nucleus, and may be several times off.", "Spin–orbit coupling is left out, which can move the gradients at and beside Gd and Ir. In our tests it moved some heavy elements' by next to nothing, and Bi's in Bi₂Se₃ by over half.", "The gradients are those of the magnetic state, whose order, uneven filling of the orbitals or slight distortion can give a site a gradient or an asymmetry that the structure's symmetry forbids.", "A range runs over a site's atoms, which the magnetic state makes differ.", "The remaining notes are on the crystal's structure and ground state.", "r²SCAN can choose the wrong magnetic order in a metal."], "caution": "The crystal's structure or ground state is in some doubt; see the notes after the results.", "structure": {"cell": {"a": 13.866}, "sites": [["Gd", "16e", 0.0955, 0.0955, 0.0955], ["Gd", "24f", 0.3118, 0, 0], ["Gd", "24g", 0.5617, 0.25, 0.25], ["Mg", "16e", 0.3291, 0.3291, 0.3291], ["Ir", "16e", 0.8908, 0.8908, 0.8908]], "relaxed_in": "r²SCAN", "starting_structure": "a calculated one from the Open Quantum Materials Database"}, "values": {"sites": {"Ir": {"isomer_shift_mm_per_s": {"from": 2.74, "to": 2.9}, "quadrupole_splitting_mm_per_s": {"from": 3.6, "to": 3.98}, "Vzz_1e21_V_per_m2": {"from": 23.4, "to": 25.6}, "asymmetry": {"from": 0.04, "to": 0.21}, "contact_hyperfine_field_T": null}}}, "ground_state": {"method": "r²SCAN", "program": "dft", "energy_above_hull_meV_per_atom": 0, "magnetic_order": "ferrimagnetic", "kind_of_order_is_decided_in_this_method": false}, "notes_on_the_results": {"notes": ["The parameters are for atoms at rest. Velocities are for the γ ray of 73 keV. The splitting has the sign of eQVzz, for the ground level's tabulated quadrupole moment Q of +751 mb (Stone, IAEA, INDC(NDS)-0833, 2021).", "At Ir the calculation gives a contact hyperfine field of size 16.2 to 110.2 T.", "By Löwdin's projections in the DFT code, Ir's d orbitals hold 8.12 electrons, and dxy + dx²−y² − (dxz + dyz)/2 − dz² is −0.01, with z along the axis of Vzz. These counts move charge from anions to cations, so they compare only between sites with like neighbours, and to about 0.03 electron. A positive imbalance makes Vzz more positive, but uneven p orbitals, which aren't counted, often outweigh it.", "The isomer shift is against Ir metal, from the density at the nucleus by a straight line that is fitted to the measured shifts of 7 sites. So few sites make the known error itself unsure, and five of them are complex ions, which we calculated in salts of our own choice.", "The remaining notes are on the crystal's structure and ground state.", "The magnetic order is undecided, since the lowest states are too close to rank with confidence. Its opposed Gd moments are equal, as in an antiferromagnet, and it counts as ferrimagnetic only because the cell that was calculated lacks the symmetry that relates their sites in the structure that is given.", "In its magnetic order, a distortion strains the crystal by up to 0.4% and shifts atoms by up to 0.07 Å, which is averaged out in the structure that is given."]}, "run_times": {"this_property": ["r²SCAN single point with electric field gradients (24 atoms, 300 k-points, spin-polarised): 13 min on 16 vCPUs (Intel Xeon).", "r²SCAN single point with electric field gradients on a coarser k-mesh as a check (24 atoms, 5×5×5 k-mesh, spin-polarised): 14 min on 16 vCPUs (Intel Xeon).", "r²SCAN single point (24 atoms, 5×5×5 k-mesh, spin-polarised): 7.6 min on 16 vCPUs (AMD EPYC).", "Together these used 9.3 vCPU-hours."]}}